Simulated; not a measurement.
{"formula": "Re3B", "space_group": "Cmcm", "property": "the elastic constants, and the bulk, shear and Young's moduli", "method": {"name": "small strains, starting from the crystal as relaxed in optB88-vdW", "program": "VASP 6.6.1", "run_in": "optB88-vdW", "as_run": ["VASP strained the relaxed crystal, in optB88-vdW."], "by_quantity": ["elastic constant C₁₁, elastic constant C₁₂, elastic constant C₁₃, elastic constant C₃₃, elastic constant C₄₄, elastic constant C₆₆: optB88-vdW; from a calculation that gave no moduli"], "in_general": "The cell is strained slightly along each independent direction, its atoms are relaxed, and the elastic constants are read from the stresses, in the ground state's own method and magnetic order. The moduli are Hill's means for a dense polycrystal at 0 K. They say how a perfect crystal gives at first, and nothing of when it yields or breaks. Our DFT code, VASP or ABINIT gives the forces and stresses, and our own scripts fit the constants to them. Outside our DFT code they also relax the atoms, and they correct VASP's stress for its cutoff.", "caveats": ["This is the usual orthorhombic Re₃B. A monoclinic form has been made under high pressure, of which we have no coordinates."]}, "notes": ["VASP strained the relaxed crystal, in optB88-vdW."], "caution": "Some of these results are doubtful; see the notes after them.", "structure": {"cell": {"a": 2.907, "b": 9.425, "c": 7.349}, "sites": [["Re", "4c", 0, 0.0759, 0.25], ["Re", "8f", 0, 0.3673, 0.0659], ["B", "4c", 0, 0.7541, 0.25]], "relaxed_in": "optB88-vdW", "starting_structure": "a measured one from the Crystallography Open Database"}, "values": {"bulk_modulus_in_GPa": null, "shear_modulus_in_GPa": null, "Young's_modulus_in_GPa": null}, "notes_on_the_results": {"notes": ["Elastic constants in GPa (atoms relaxed under strains of about 2%, x along a and y in the plane of a and b): C₁₁ = 574, C₁₂ = 260, C₁₃ = 259, C₂₂ = 567, C₂₃ = 273, C₃₃ = 526, C₄₄ = −64.0, C₅₅ = 231, C₆₆ = 223.", "The crystal is mechanically unstable, and has no moduli: the strain ε₄ lowers its energy.", "A strain moves atoms by up to 0.11 Å, so a constant may depend on the strain's size."], "on_the_method": {"caveats": ["The crystal is mechanically unstable, and has no moduli: the strain ε₄ lowers its energy."]}}, "run_times": {"this_calculation": ["The learned potential PET-OMat, finite-difference Hessian to precondition DFT's relaxation, 7 runs (8 atoms): 9 to 11 s each on 4 vCPUs (AMD EPYC), summing to 67 s.", "VASP, optB88-vdW relaxation in a fixed cell for the elastic constants, 7 runs (8 atoms, 4,761 k-points): from 32 min (3 steps) to 2.2 h (5 steps) on 16 vCPUs (AMD EPYC), summing to 8.8 h.", "VASP, optB88-vdW single point for the elastic constants (8 atoms, 4,761 k-points): 62 min on 16 vCPUs (AMD EPYC).", "Together these used 158 vCPU-hours."]}}